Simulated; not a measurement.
{"formula": "CaLa3Sn12", "space_group": "P4/mmm", "property": "plasma frequency and Fermi velocity", "method": {"name": "r²SCAN", "program": "The DFT code and BoltzTraP2 26.3.1", "known_error": "In our tests on 28 metals, its plasma frequencies missed the measured ones by 13% in the median and were mostly too high, most of all in the magnets Fe and FeSn, at 1.7 and 2.6 times the measured."}, "notes": ["BoltzTraP2 interpolated the bands from 2175 irreducible k-points. The sums over the Fermi surface are at 300 K, without spin–orbit coupling. The plasma frequency is Drude's, unscreened. All electrons are taken to have one mean free path λ, which isn't calculated. Correlations that make electrons heavier are left out.", "The remaining notes are on the crystal's structure and ground state.", "r²SCAN puts grey tin, the reference for Sn, about 0.1 eV per atom too far below white tin, the metal (against the real difference in Mehl et al., arXiv:2010.07168). So a metal's formation energy can be about 0.1 eV too high for each Sn atom, as our fit to measured intermetallics also finds, with a wide scatter. That changes its energy above the hull only where elemental Sn is a competing phase."], "structure": {"cell": {"a": 4.782, "c": 19.159}, "sites": [["Ca", "1a", 0, 0, 0], ["La", "1b", 0, 0, 0.5], ["La", "2g", 0, 0, 0.2498], ["Sn", "1c", 0.5, 0.5, 0], ["Sn", "1d", 0.5, 0.5, 0.5], ["Sn", "2h", 0.5, 0.5, 0.2478], ["Sn", "4i", 0, 0.5, 0.1216], ["Sn", "4i", 0, 0.5, 0.3741]], "relaxed_in": "r²SCAN", "starting_structure": "a calculated one from the Alexandria database"}, "values": {"plasma_frequency_eV": 5.99, "rms_fermi_velocity_1e5_m_per_s": 8.28, "resistivity_times_mean_free_path_1e-16_ohm_m2": 12.5, "lowest_plasma_frequency_eV": 5.9, "highest_plasma_frequency_eV": 6.15, "resistivity_times_mean_free_path_along_best_axis_1e-16_ohm_m2": 12.0, "resistivity_times_mean_free_path_along_worst_axis_1e-16_ohm_m2": 12.8}, "ground_state": {"method": "r²SCAN", "program": "dft", "energy_above_hull_meV_per_atom": 15, "magnetic_order": "none"}, "notes_on_the_results": {"notes": ["The plasma frequency is 5.90 eV in the ab plane and 6.15 along c, with a root mean square of 5.99. On their own k-mesh, these sums have 0.55 states per eV and atom at the Fermi level.", "The resistivity times λ is 12.8 × 10⁻¹⁶ Ω m² in the ab plane and 12.0 along c, with a harmonic mean of 12.5."]}, "run_times": {"this_property": ["r²SCAN single point with band energies, 12 runs (16 atoms, 98 k-points): from 14 s (bands at 30 k-points) to 2.2 min (bands at 1,087 k-points) on 16 vCPUs (AMD EPYC), summing to 14 min.", "BoltzTraP2, band interpolation and Boltzmann transport, 6 runs (16 atoms, 9 bands): from 5 s (30 irreducible k-points) to 42 s (2,175 irreducible k-points) on 4 vCPUs (AMD EPYC), summing to 80 s.", "Together these used 3.9 vCPU-hours."]}}